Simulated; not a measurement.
{"formula": "CaAg2PuCl8", "space_group": "P2/m", "property": "relaxed structure and formation energy", "method": {"name": "r²SCAN+rVV10", "program": "dft", "known_error": "On compounds of Pa to Cm in our tests, with or without rVV10, it missed over 50 measured formation enthalpies by 0.07 to 0.08 eV per atom and 147 volumes by 2.2% on average."}, "notes": ["A learned potential took the relaxation's first steps, and DFT finished it. No distortion of lower symmetry was looked for, except any that an order of spins or orbitals brings, so the crystal may be unstable against one.", "The values with spin–orbit coupling rest on a further run, with no atom moved and the spins started along c. All the others leave it out. With Pa to Cm we haven't tested the coupling's effect on the formation energy against measurement, and it can differ much between functionals and between programs.", "The hull is built from a list of measured and predicted phases of these elements, in the same method. Most of those were relaxed by a learned potential and then loosely by DFT, which in a few left the potential's cell as it was.", "In our tests the cohesive energies of 22 transition metals missed by 0.4 eV per atom on average, and a compound carries its elements' errors in proportion.", "In our tests the cohesive energies of Th to Cm missed by up to 1 eV per atom.", "The density takes Pu's mass number as 244.", "A label such as Cl1 counts that element's sites, in the structure's order.", "Our list of phases has no other structure of this formula, so none was compared.", "A partly filled 5f shell has several states in r²SCAN, and a calculation can end in one that is up to 0.1 eV per atom above the lowest, with another gap and another ranking of the magnetic orders.", "The moments on plutonium are the spins alone, without the orbital moment, which opposes the spin and is usually as large or larger. The real moments on plutonium, and their order, may be quite different, or they may vanish. With five 5f electrons plutonium's real moment is about 1 μB at most, and with six it is zero, so a larger spin here doesn't mean a larger real moment.", "Plutonium has no stable isotope, so this crystal is radioactive.", "Its gap is called direct or indirect in the zone of the magnetic cell, which is twice as large as the crystal's primitive cell and folds its bands. r²SCAN puts the filled 5f levels of plutonium too high and the empty ones too low, so the real gap may be much wider than r²SCAN's, as it was by 1.5 to 2 eV in our tests of three dioxides.", "r²SCAN+rVV10 can choose the wrong magnetic order, or give one to a crystal that really has none."], "caution": "Some of these results are doubtful; see the notes after them.", "values": {"formation_energy_eV_per_atom": -1.791, "energy_above_hull_meV_per_atom": 32, "cohesive_energy_eV_per_atom": 3.69, "band_gap_eV": 0.43, "gap_is_direct": true, "least_direct_gap_eV": 0.43, "density_g_per_cm3": 4.13, "volume_Å3_per_atom": 26.27, "magnetic_order": "antiferromagnetic", "kind_of_order_is_decided_in_this_method": false, "net_moment_μB_per_formula_unit": 0.0, "formation_energy_with_spin_orbit_eV_per_atom": -1.795, "band_gap_with_spin_orbit_eV": 0.41, "dimensions_of_bonding": 3, "is_polar": false, "nearest_neighbours_Å": {"Pu–Cl": 2.61, "Ag–Cl": 2.62, "Ca–Cl": 2.64}, "neighbours": {"Ag": "6 Cl (2 at 2.62, 2 at 2.73 and 2 at 2.79 Å) [AgCl₆ octahedron, angles 79 to 99°]", "Ca": "6 Cl (2 at 2.64 and 4 at 2.76 Å) [CaCl₆ octahedron, angles 80 to 100°]", "Pu": "6 Cl (2 at 2.61 and 4 at 2.63 Å) [PuCl₆ octahedron, angles 85 to 95°]", "Cl1": "2 Ag at 2.62 Å and 1 Ca at 2.64 Å", "Cl2": "1 Pu at 2.61 Å and 2 Ag at 2.73 Å", "Cl3": "1 Pu at 2.63 Å, 1 Ca at 2.76 Å and 1 Ag at 2.79 Å"}, "shortest_distances_of_other_pairs_Å": {"Ag–Ag": 3.94}, "lowest_mixture_of_other_formulas": [{"formula": "PuCl4", "space_group": "C2/c", "share_of_atoms": 0.417, "formation_energy_eV_per_atom": -2.151, "structure_is_by_analogy": true}, {"formula": "AgCl", "space_group": "Fm-3m", "share_of_atoms": 0.333, "formation_energy_eV_per_atom": -0.673, "structure_is_from": "the Materials Project"}, {"formula": "CaCl2", "space_group": "Pbca", "share_of_atoms": 0.25, "formation_energy_eV_per_atom": -2.808, "structure_is_by_analogy": true}], "energy_above_that_mixture_meV_per_atom": 32}, "structure": {"cell": {"a": 6.081, "b": 8.136, "c": 6.377, "beta": 92.54}, "sites": [["Ag", "2i", 0, 0.2421, 0], ["Ca", "1g", 0.5, 0, 0.5], ["Pu", "1h", 0.5, 0.5, 0.5], ["Cl", "2m", 0.2385, 0, 0.1576], ["Cl", "2n", 0.2366, 0.5, 0.1645], ["Cl", "4o", 0.2658, 0.2609, 0.6552]], "relaxed_in": "r²SCAN+rVV10", "before_relaxation": {"source": "a calculated one from the Alexandria database", "space_group": "P2/m", "cell": {"a": 6.389, "b": 8.186, "c": 6.578, "beta": 95.02}, "sites": [["Ag", "2i", 0, 0.2437, 0], ["Ca", "1g", 0.5, 0, 0.5], ["Pu", "1h", 0.5, 0.5, 0.5], ["Cl", "2m", 0.2175, 0, 0.1744], ["Cl", "2n", 0.2161, 0.5, 0.1844], ["Cl", "4o", 0.2941, 0.2637, 0.6666]]}}, "notes_on_the_results": {"notes": ["Through its 6 Cl, Ag shares edges with 2 Ag, and corners with 4 Ca and 4 Pu. Through its 6 Cl, Ca shares edges with 2 Pu, and corners with 8 Ag. Through its 6 Cl, Pu shares edges with 2 Ca, and corners with 8 Ag.", "The formation energy is relative to fcc Ag, fcc Ca, distorted δ-Pu (not its usual form, antiferromagnetic in r²SCAN+rVV10, unlike the real metal) and Cl₂ molecules.", "The CaCl₂ in the mixture lies 10 meV per atom below a measured form, which is in space group Pnnm (COD 1011280).", "The magnetic order is undecided, since the lowest states are too close to rank with confidence.", "The gap depends on the order: in r²SCAN+rVV10 and on the same k-points, another state, with a net moment of 4.0 μB per formula unit, has a gap that is 0.10 eV narrower.", "Spin–orbit coupling changes the gap by at most a third, and on average narrows the direct gaps by under a third of the least one, so the bands are taken not to be inverted by it.", "A run with spin–orbit coupling can settle in several states, so it was started both afresh and from the saved density of a run without the coupling. The start from the density gives the values with the coupling, since it ended 68 meV per Pu atom below the fresh start, which had a gap of 0.29 eV. These starts can't rule out a still lower state. Each run that read the density was on the DFT code, and its time includes a repeat of the run that saved it."]}, "run_times": {"relaxation_and_ground_state": ["The learned potential PET-OMat, first guess at the structure, which DFT may not use (12 atoms): 10 s on 4 vCPUs (AMD EPYC).", "r²SCAN+rVV10 single point, 4 runs (12 atoms, spin-polarised): from 84 s (36 k-points, light settings) to 2.5 min (36 k-points) on 4 vCPUs (Intel Xeon), summing to 7.0 min.", "r²SCAN+rVV10 single point, 13 runs (spin-polarised): from 23 s (12 atoms, 48 k-points, light settings) to 84 s (24 atoms, 63 k-points) on 16 vCPUs (Intel Xeon), summing to 10 min.", "r²SCAN+rVV10 relaxation, 2 runs (12 atoms, 60 k-points, spin-polarised): 71 s (2 steps) and 6.1 min (12 steps) on 16 vCPUs (Intel Xeon).", "r²SCAN+rVV10 single point with band energies, 3 runs (24 atoms, spin-polarised): from 77 s (24 k-points, bands at 12 k-points) to 3.3 min (63 k-points, bands at 96 k-points) on 16 vCPUs (Intel Xeon), summing to 7.5 min.", "r²SCAN+rVV10+SOC single point with band energies, 4 runs (24 atoms, 24 k-points): from 14 min (bands at 12 k-points) to 1.8 h (with a search for the band edges over many further k-points) on 16 vCPUs (Intel Xeon), summing to 3.5 h.", "Together these used 63 vCPU-hours."]}}